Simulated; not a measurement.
{"formula": "CsMoH2Cl8", "space_group": "P-1", "property": "Bader charges", "method": {"name": "r²SCAN+U+rVV10 (U = 2.7 eV on Mo), with Bader's analysis of the density", "program": "our DFT code", "known_error": "In our tests on over 100 crystals, our DFT code's and VASP's mean charges of an element differed by 0.01 e in the median, and by about 0.3 e at most, in perchlorates, where our DFT code's match a calculation with all the electrons."}, "notes": ["Sites are numbered by element in the order of the structure's list, and are given only where an element's atoms differ by 0.05 e or more.", "A Bader charge is not an oxidation state: in a salt it's usually smaller, and in an alloy it also counts how the atoms share the space.", "Our own script averages the atoms' charges, and gives any maximum of the density on a bond between two like atoms of a non-metal or metalloid to those atoms.", "The remaining notes are on the crystal's structure and ground state.", "r²SCAN+U+rVV10 can choose the wrong magnetic order, or give one to a crystal that really has none."], "caution": "The crystal's structure or ground state is in some doubt; see the notes after the results.", "values": {"mean_charges_e": {"Cs": 0.89, "Mo": 2.18, "H": 0.37, "Cl": -0.47}, "charges_of_unlike_sites_e": {"Cl1": -0.52, "Cl2": -0.51, "Cl3": -0.47, "Cl4": -0.39}, "mean_basin_volumes_Å3": {"Cs": 36.0, "Mo": 11.3, "H": 3.6, "Cl": 30.0}}, "structure": {"cell": {"a": 6.182, "b": 6.283, "c": 8.813, "alpha": 60.97, "beta": 91.52, "gamma": 81.65}, "sites": [["Cs", "1a", 0, 0, 0], ["Mo", "1b", 0, 0, 0.5], ["H", "2i", 0.3824, 0.4594, 0.7209], ["Cl", "2i", 0.2116, 0.69, 0.4574], ["Cl", "2i", 0.105, 0.3055, 0.2417], ["Cl", "2i", 0.3057, 0.0092, 0.6529], ["Cl", "2i", 0.4475, 0.3341, 0.8882]], "relaxed_in": "r²SCAN+U+rVV10 (U = 2.7 eV on Mo)", "starting_structure": "a calculated one from the Alexandria database"}, "ground_state": {"method": "r²SCAN+U+rVV10", "program": "our DFT code", "energy_above_hull_meV_per_atom": 7, "magnetic_order": "antiferromagnetic"}, "notes_on_the_results": {"notes": ["The remaining notes are on the crystal's structure and ground state.", "The crystal's relaxation moved far from the starting structure.", "The crystal's strongest bonds, judged by their lengths, formed layers before its relaxation, and now form a three-dimensional network.", "The gap in r²SCAN+U+rVV10 may be too narrow, but a U on Mo or W can also open a gap in a crystal that is really a metal."]}, "run_times": {"this_property": ["Our DFT code, r²SCAN+U+rVV10 single point with Bader charges (24 atoms, 72 k-points, spin-polarised): 67 s on 16 vCPUs (Intel Xeon)."]}}